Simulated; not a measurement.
{"formula": "AgCd2AlO4", "space_group": "I-42m", "property": "Seebeck coefficient against doping and temperature", "of": {"carriers": "electrons"}, "method": {"name": "Boltzmann equation at a constant relaxation time, on HSE06's bands with spin–orbit coupling, as our own script fitted them to its levels and r²SCAN's", "program": "The DFT code and BoltzTraP2 26.3.1", "known_error": "In our tests on 16 doped crystals with gaps under 1 eV in r²SCAN, it missed 66 measured coefficients by 20 μV/K in the median, and nine in ten by under 70."}, "notes": ["BoltzTraP2 interpolated the bands from 131 k-points that symmetry leaves distinct, and misses further points near the edges by about 1 meV.", "Each mass is that of one parabolic band with as many electrons and the same conductivity or Seebeck coefficient.", "The values without an axis are for grains of all orientations side by side.", "While one sign of carrier conducts, the coefficient depends on how the relaxation time changes with energy, and not on its length. The second set of values has scattering in proportion to the density of states, which in doped crystals missed measurements by more, nearly always falling short, and sometimes had the wrong sign.", "The highest power factor is sought among the dopings of 10¹⁷ to 10²¹ per cm³ that give the coefficient the carriers' own sign, and leave the Fermi level within 0.5 eV of the gap.", "Doping only moves the Fermi level in the static crystal's bands, which is crude at 10²¹ per cm³. Phonon drag and polarons are left out, and whether the crystal can be so doped or so heated isn't calculated.", "The remaining notes are on the crystal's structure and ground state.", "r²SCAN puts Cu's and Ag's filled d levels too high, so such a compound's gap is typically 0.8 to 1.5 eV too narrow, and can close."], "caution": "Some of these results are doubtful; see the notes after them.", "structure": {"cell": {"a": 5.116, "c": 8.756}, "sites": [["Ag", "2a", 0, 0, 0], ["Cd", "4d", 0, 0.5, 0.25], ["Al", "2b", 0, 0, 0.5], ["O", "8i", 0.2011, 0.2011, 0.3854]], "relaxed_in": "r²SCAN", "starting_structure": "a calculated one from the Alexandria database"}, "values": {"net_doping_per_cm3": [1e+18, 1e+19, 1e+20, 1e+21], "seebeck_coefficient_microvolt_per_K": {"300 K": [-331, -150, -41, null], "600 K": [-421, -230, -80, null], "900 K": [-475, -281, -114, null]}, "seebeck_coefficient_with_scattering_by_density_of_states_microvolt_per_K": {"300 K": [-282, -111, -22, null], "600 K": [-370, -182, -47, null], "900 K": [-422, -230, -72, null]}, "seebeck_coefficient_by_axis_microvolt_per_K": {"a": {"300 K": [-331, -150, -41, null], "600 K": [-422, -230, -80, null], "900 K": [-476, -282, -114, null]}, "c": {"300 K": [-331, -149, -41, null], "600 K": [-420, -229, -80, null], "900 K": [-475, -280, -114, null]}}, "conductivity_over_relaxation_time_1e18_per_ohm_m_s": {"300 K": [0.098, 0.96, 8.6, null], "600 K": [0.094, 0.93, 8.4, null], "900 K": [0.09, 0.89, 8.3, null]}, "conductivity_over_relaxation_time_by_axis_1e18_per_ohm_m_s": {"a": {"300 K": [0.097, 0.96, 8.6, null], "600 K": [0.094, 0.93, 8.5, null], "900 K": [0.09, 0.89, 8.3, null]}, "c": {"300 K": [0.098, 0.96, 8.5, null], "600 K": [0.094, 0.92, 8.3, null], "900 K": [0.09, 0.89, 8.2, null]}}, "undoped_seebeck_coefficient_microvolt_per_K": {"900 K": -579}, "undoped_seebeck_coefficient_with_scattering_by_density_of_states_microvolt_per_K": {"900 K": -707}, "undoped_seebeck_coefficient_by_axis_microvolt_per_K": {"a": {"900 K": -507}, "c": {"900 K": -744}}, "undoped_conductivity_over_relaxation_time_1e18_per_ohm_m_s": {"900 K": 0.0035}, "undoped_conductivity_over_relaxation_time_by_axis_1e18_per_ohm_m_s": {"a": {"900 K": 0.0037}, "c": {"900 K": 0.0032}}, "undoped_carriers_of_each_sign_per_cm3": {"900 K": 3.5e+16}, "fermi_level_above_the_conduction_band_bottom_eV": {"300 K": [-0.03, 0.05, 0.26, null], "600 K": [-0.12, 0.01, 0.25, null], "900 K": [-0.23, -0.04, 0.23, null]}, "conductivity_mass_in_electron_masses": {"300 K": [0.29, 0.29, 0.33, null], "600 K": [0.3, 0.3, 0.33, null], "900 K": [0.31, 0.32, 0.34, null]}, "seebeck_mass_in_electron_masses": {"300 K": [0.28, 0.28, 0.3, null], "600 K": [0.28, 0.29, 0.3, null], "900 K": [0.29, 0.29, 0.3, null]}, "highest_power_factor_over_relaxation_time_1e10_W_per_m_K2_s": {"300 K": 2.2, "600 K": 6.0, "900 K": 11}, "doping_at_that_power_factor_per_cm3": {"300 K": 1e+19, "600 K": 4e+19, "900 K": 7e+19}, "seebeck_coefficient_at_that_power_factor_microvolt_per_K": {"300 K": -134, "600 K": -135, "900 K": -132}, "gap_of_these_bands_eV": 1.34}, "ground_state": {"method": "r²SCAN", "program": "dft", "energy_above_hull_meV_per_atom": 93, "magnetic_order": "none"}, "notes_on_the_results": {"notes": ["The bands are r²SCAN's, corrected by a fit to HSE06's own levels at 56 k-points. Near the edges the fit misses a point that is left out of it by about 1 meV, on average.", "The bands have a gap of 1.34 eV, against a gap of 0.25 eV in r²SCAN with spin–orbit coupling.", "Within 0.3 eV of their bottom, the conduction bands have minima at Γ (one valley).", "The undoped values hang on the gap, and the coefficient above all on the assumption that electrons and holes have the same relaxation time. At 900 K they hold only for a perfect crystal, since a real one's defects can outnumber so few carriers. At 900 K the coefficient can be tens of μV/K off, since the sums count no state over 18 kT from the Fermi level. At 300 and 600 K the gap is too wide for the sums to give them.", "A null Seebeck coefficient at one doping is where the Fermi level would lie over 0.5 eV beyond the gap, which wasn't calculated."]}, "run_times": {"this_property": ["r²SCAN+SOC single point with band energies, 3 runs (8 atoms, 200 k-points): from 9 s (bands at 19 k-points) to 16 s (bands at 103 k-points) on 16 vCPUs (AMD EPYC), summing to 38 s.", "r²SCAN+SOC single point with band energies, 2 runs (8 atoms, 200 k-points): 17 s (bands at 8 k-points) and 22 s (bands at 10 k-points) on 4 vCPUs (AMD EPYC).", "Gaussian-process model of a hybrid's correction to the bands, 3 runs: 1 to 2 s each on 4 vCPUs (Intel Xeon), summing to 4 s.", "HSE06+SOC single point with band energies, 2 runs (8 atoms, 32 k-points, light settings): 38 s (bands at 20 k-points) and 55 s (bands at 28 k-points) on 16 vCPUs (AMD EPYC).", "BoltzTraP2, band interpolation and Boltzmann transport (8 atoms, 10 bands, 131 irreducible k-points): 7 s on 4 vCPUs (Intel Xeon).", "BoltzTraP2, band interpolation and search for valleys (8 atoms, 10 bands, 131 irreducible k-points): 2 s on 4 vCPUs (Intel Xeon).", "Together these used 38 vCPU-minutes."]}}